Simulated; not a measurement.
{"formula": "Bi2MgF12", "space_group": "P-1", "property": "one free layer's structure and bands, and the energy to peel it off the crystal", "method": {"name": "r²SCAN+rVV10, with HSE06 for the gap that is marked so", "program": "dft", "known_error": "In our tests its exfoliation energies lay within the wide scatter of measurements for three crystals and 35% under the one measurement for a fourth, the gaps of 11 monolayers were on average a fifth narrower than tunnelling spectra give on a substrate (which itself narrows them), and the ionisation energies of three dichalcogenides were within 0.15 eV of the usual values on a substrate, so that with the narrow gaps their affinities came out 0.4 to 0.6 eV too large, while wide-gap BN's ionisation energy was 1.5 eV too small. Those tests were all without HSE06."}, "notes": ["Here k is in the reciprocal vectors of the layer's cell.", "The layer's other figures leave out spin–orbit coupling.", "The shortest contact between the crystal's layers is F–F.", "The layer was relaxed with about 14 Å of vacuum between its images, keeping its symmetry, and wasn't tested for distortions or unstable vibrations. Its cell is converged to about 0.3% by its stress, with any steps made between relaxations in fixed cells.", "The space group and the ground state are the bulk crystal's, as are the sizes of the errors in the later notes, though their warnings about the method hold for the layer too.", "The remaining notes are on the crystal's structure and ground state.", "The gap of a halide in r²SCAN+rVV10 is typically 25 to 35% too narrow, by our tests."], "caution": "Some of these results are doubtful; see the notes after them.", "structure": {"free_layer": {"layer_group_in_its_standard_setting": "p-1", "cell": {"a": 4.971, "b": 5.439, "gamma": 117.02}, "columns": ["element", "x", "y", "height_Å"], "atoms": [["Bi", 0.1706, 0.3713, -2.237], ["Bi", 0.8294, 0.6287, 2.237], ["Mg", 0.5, 0.0, 0.0], ["F", 0.4309, 0.5003, -3.812], ["F", 0.8519, 0.05, -3.135], ["F", 0.9702, 0.6097, -2.428], ["F", 0.3914, 0.1523, -1.605], ["F", 0.4754, 0.6778, -1.034], ["F", 0.9314, 0.2189, -0.486], ["F", 0.0686, 0.7811, 0.486], ["F", 0.5246, 0.3222, 1.034], ["F", 0.6086, 0.8477, 1.605], ["F", 0.0298, 0.3903, 2.428], ["F", 0.1481, 0.95, 3.135], ["F", 0.5691, 0.4997, 3.812]], "relaxed_in": "r²SCAN+rVV10"}, "bulk_crystal": {"cell": {"a": 4.993, "b": 5.431, "c": 8.578, "alpha": 74.06, "beta": 89.55, "gamma": 63.44}, "sites": [["Bi", "2i", 0.2657, 0.5171, 0.7271], ["Mg", "1a", 0, 0, 0], ["F", "2i", -0.0012, 0.7433, 0.8737], ["F", "2i", 0.0507, 0.2481, 0.4617], ["F", "2i", 0.0633, 0.2571, 0.8044], ["F", "2i", 0.4433, 0.7539, 0.0599], ["F", "2i", 0.4455, 0.7507, 0.3805], ["F", "2i", 0.4688, 0.759, 0.7126]], "relaxed_in": "r²SCAN+rVV10", "starting_structure": "a guess, made by putting other elements into another crystal's structure, and relaxing or resizing it with learned potentials"}}, "values": {"exfoliation_energy_meV_per_Å2": 20.4, "exfoliation_energy_meV_per_atom": 33, "layer_band_gap_eV": 3.51, "layer_gap_is_direct": null, "layer_least_direct_gap_eV": 3.51, "layer_least_direct_gap_at": "Γ", "layer_band_gap_hse06_eV": 4.94, "layer_band_gap_with_spin_orbit_eV": 3.55, "layer_ionisation_energy_eV": 11.06, "layer_electron_affinity_eV": 7.55, "layer_magnetic_order": "none", "layer_thickness_between_outermost_nuclei_Å": 7.62, "layer_strain_when_freed_percent": {"least": -0.9, "greatest": 0.2}, "layer_spacing_in_the_crystal_Å": 8.17, "shortest_contact_between_layers_Å": 2.75}, "ground_state": {"method": "r²SCAN+rVV10", "program": "dft", "energy_above_hull_meV_per_atom": 0, "magnetic_order": "none"}, "notes_on_the_results": {"notes": ["The layer's gap comes out indirect, with its valence top at a point near k = (0.13, −0.04) and its conduction bottom at Γ, but by under 0.1 eV, too little for the method to settle.", "In HSE06, by the DFT code, at the same positions and without spin–orbit coupling, the layer's gap is 4.94 eV, direct or nearly so. The crystal's gap in HSE06 is 4.59 eV.", "In the DFT code's r²SCAN+rVV10, the layer's gap is 3.55 eV with spin–orbit coupling and 3.51 eV without.", "The remaining notes are on the crystal's structure and ground state.", "Learned potentials relaxed some other structures of this formula and put them higher, and DFT didn't calculate them, so one may still be lower."]}, "run_times": {"this_property": ["r²SCAN+rVV10 single point, 8 runs (15 atoms): from 6 s to 8 s (both of those: 100 k-points) on 16 vCPUs (AMD EPYC), summing to 55 s.", "r²SCAN+rVV10 single point, 2 runs (15 atoms, cell with vacuum): 13 s (16 k-points) and 15 s (25 k-points) on 4 vCPUs (AMD EPYC).", "r²SCAN+rVV10 relaxation in a fixed cell, 5 runs (15 atoms, 25 k-points, cell with vacuum, 5 steps): 8 to 12 s each on 16 vCPUs (AMD EPYC), summing to 51 s.", "r²SCAN+rVV10 single point with band energies, 4 runs (15 atoms, 25 k-points, cell with vacuum): from 11 s (bands at 29 k-points) to 15 s (bands at 82 k-points) on 16 vCPUs (AMD EPYC), summing to 50 s.", "HSE06 single point with band energies (15 atoms, 16 k-points, bands at 2 k-points, cell with vacuum): 28 s on 32 vCPUs (AMD EPYC).", "HSE06 single point (15 atoms, 32 k-points): 13 s on 16 vCPUs (AMD EPYC).", "r²SCAN+rVV10+SOC single point with band energies (15 atoms, 16 k-points, bands at 14 k-points, cell with vacuum): 34 s on 16 vCPUs (AMD EPYC).", "Together these used 71 vCPU-minutes."]}}